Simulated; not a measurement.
{"step": "Al(N(CH3)2)F2* → AlF2* + N(CH3)2*", "face": "NiAl(100)", "about": "Part of a network of reactions for the thermal atomic layer deposition of NiAl on itself. The slab was cut from the crystal at rev-vdW-DF2's lattice (a = 2.881 Å), and is 8.6 Å thick, with its lowest 57% of atoms held and Al outermost. In rev-vdW-DF2 its surface energy is 26% above that of the lowest face that was tried, (110), at chemical potentials midway between those of the film's equilibria with its two neighbouring solids. In rev-vdW-DF2's tests of this slab with Cl, CO and an adatom, a finer k-mesh than the energies' moved an energy of adsorption by up to 0.02 eV (1.4%), a wider cell (where the site was the same) by 0.007 eV (0.4%), and more held layers by 0.03 eV (1.9%), where the percentages are of those energies' mean size.", "method": "Plane-wave PAW DFT in our DFT code. rev-vdW-DF2 made the structures and vibrations, from starts that learned potentials proposed, and r²SCAN+rVV10, optB88-vdW and RPBE are single points on those structures. optB88-vdW is close kin to rev-vdW-DF2, so their agreement shows little, and RPBE has no dispersion, so it binds large fragments too weakly. A star marks what is adsorbed. Each fragment is alone in its cell on a clean face, where a film that grows is crowded and rough. Energies are electronic, with no zero-point energy unless they say so. The slab is Al48Ni36, with its lowest 48 atoms held, in a cell of 1.00 nm² by 25 Å, with a dipole correction. Its k-mesh is 2×2 shifted for structures and 3×3 shifted for energies, which are extrapolated from a Gaussian smearing of 0.2 eV. Each energy had a search for lower electronic states. rev-vdW-DF2's also tested for a magnet, and the other methods have spin only where it found one. Wavenumbers are with the slab held still, so by the reduced mass the stretch of a bond to one of its atoms is too low, by up to about half where that atom is much the lighter. Reactants and products are each at their lowest found, and apart, from runs that aren't among those timed here. Free molecules and solids were relaxed in rev-vdW-DF2 too, in cells and meshes of their own, and each method has one cutoff for them and the slab. Atoms count as bonded within 1.22 times the sum of their covalent radii plus 0.1 Å, and hollows of different stacking aren't told apart.", "search": "The learned potential PET-MAD began 18 scans and 40 guesses with the bonds half made, and refined the lowest, which it also tried at 24 other places. Another learned potential climbed from 32 copies of the lowest tops. DFT tried 3 of the lowest paths, and a lower one may exist. Moves between sites and conformers are taken to be faster than the step. One calculator jumped between all these structures, which is the likely cause of any warning on its trajectory's energy.", "known_errors": ["Against 15 barriers of small molecules on Ru, Rh, Ir and NiAl, derived from measurements (three are those of functionals that match molecular beams, one of them RPBE), the mean absolute error was 0.41 eV (46% of the mean size) in rev-vdW-DF2, 0.50 (55%) in r²SCAN+rVV10, 0.35 (39%) in optB88-vdW and 0.16 (18%) in RPBE. On average rev-vdW-DF2 put the 7 from the gas 0.56 eV (77%) too low, the 5 splittings on the surface 0.29 eV (31%) too low and the 3 recombinations 0.28 eV (22%) too high. In rev-vdW-DF2, 29 differences between them of over 0.2 eV (0.87 on average) were 58% off, and 86% had the right sign. So rev-vdW-DF2 missed our pass mark (0.2 eV and 25%, with differences under 50% off and 85% right in sign). RPBE met it. Trends between faces are barely tested. No measured case had a halogen, a precursor or a large ligand, or was on Mo or a silicide.", "In all 26 whole reactions that were checked against tabulated enthalpies (of metal halides, carbonyls and RuO₄), all four methods put the way from the gaseous precursor to the film too far uphill, by a mean 1.6 to 1.9 eV a molecule (47% to 57% of the mean size). Their spread doesn't show this error, and how it's shared among the steps is unknown.", "A random 162 steps were searched again on PET-MAD alone, about three times as hard and from another seed. In rev-vdW-DF2 its top was over 0.1 eV lower (about 14% of a typical barrier) in 24, and that much higher in 11. Only 10 of the lower ones were converged saddles that lead to the products, and those were at most 0.5 eV lower.", "As a test of the program alone, VASP made r²SCAN+rVV10 single points on the same structures for 1099 steps of smaller fragments without spin. Its barriers differed from our DFT code's by a mean 0.004 eV (0.6% of their mean size), and by at most 0.03."], "outcome": "The top is a saddle that was converged on DFT's forces, with a negative curvature along its mode. DFT relaxations from its two sides gave the structures before and after it. Those could stop at 0.05 eV/Å, so either may be a shelf and no true minimum.", "top_above_the_reactants_eV": {"rev-vdW-DF2": 0.86, "r²SCAN+rVV10": 1.0, "optB88-vdW": 0.86, "RPBE": 0.78, "range": "0.22 eV, 25% of their mean size (0.14 eV without RPBE)"}, "top_above_the_free_molecule_eV": {"rev-vdW-DF2": -2.22, "r²SCAN+rVV10": -2.38, "optB88-vdW": -2.31, "RPBE": -1.24, "range": "1.14 eV, 56% of their mean size (0.16 eV without RPBE)", "signs": "agree"}, "reaction_energy_eV": {"rev-vdW-DF2": 0.28, "r²SCAN+rVV10": 0.32, "optB88-vdW": 0.33, "RPBE": 0.18, "range": "0.15 eV, 54% of their mean size (0.05 eV without RPBE)", "signs": "agree"}, "rates": {"about": "By transition-state theory, at kT/h over the highest in free energy of the top and the two sides, with no tunnelling, diffusion or count of equivalent paths. Where two fragments meet, a constant is per site, and is to be multiplied by both coverages. The adsorbate's atoms vibrate harmonically on a rigid slab, with imaginary modes and those under 50 cm⁻¹ raised to that, which understates the entropy of what is loosely bound.", "°C": [200, 300, 400], "forward": {"rev-vdW-DF2_zero_point_change_to_the_top_eV": -0.07, "rev-vdW-DF2_prefactor_over_the_top_at_300_°C_per_s": "3.6e+13", "log10_rate_constant_per_s": {"rev-vdW-DF2": [5.1, 6.6, 7.7], "r²SCAN+rVV10": [3.5, 5.3, 6.6], "optB88-vdW": [5.0, 6.6, 7.7], "RPBE": [5.9, 7.3, 8.3], "range": [2.4, 2.0, 1.7], "range_without_RPBE": [1.6, 1.3, 1.1]}}, "backward": {"rev-vdW-DF2_zero_point_change_to_the_top_eV": -0.04, "rev-vdW-DF2_prefactor_over_the_top_at_300_°C_per_s": "1.3e+13", "log10_rate_constant_per_s": {"rev-vdW-DF2": [7.3, 8.4, 9.1], "r²SCAN+rVV10": [6.3, 7.5, 8.4], "optB88-vdW": [7.8, 8.8, 9.5], "RPBE": [7.1, 8.2, 8.9], "range": [1.5, 1.3, 1.1], "range_without_RPBE": [1.5, 1.3, 1.1]}}, "from_the_gas": {"about": "Of an ideal gas that is trapped at every collision, and then either leaves or takes this step, on 15 sites a nm².", "collisions_per_site_and_s_at_10_Pa": [7700.0, 7000.0, 6500.0], "log10_chance_per_collision": {"rev-vdW-DF2": [0.0, 0.0, 0.0], "r²SCAN+rVV10": [0.0, 0.0, 0.0], "optB88-vdW": [0.0, 0.0, 0.0], "RPBE": [0.0, 0.0, 0.0], "range": [0.0, 0.0, 0.0], "range_without_RPBE": [0.0, 0.0, 0.0]}}}, "in_rev-vdW-DF2": {"apart": {"Al(N(CH3)2)F2*": "Al to 3 Al; N to 1 Al; F to 1 Al", "AlF2*": "Al to 4 Al; F to 1 Al", "N(CH3)2*": "N to 2 Al"}, "along_the_path": {"before": {"eV_against_the_top_on_the_structures_mesh": -0.87, "parting_Al1–N6_Å": 1.99, "bonded": "Al to 3 Al; N to 1 Al; F to 1 Al"}, "top": {"eV_against_the_top_on_the_structures_mesh": 0.0, "parting_Al1–N6_Å": 3.22, "bonded": "Al to 2 Al; N to 1 Al; F to 1 Al"}, "after": {"eV_against_the_top_on_the_structures_mesh": -0.19, "parting_Al1–N6_Å": 4.34, "bonded": "Al to 4 Al; N to 1 Al; F to 1 Al"}}, "at_the_top": {"bonds_to_the_slab_Å": {"Al1–Al(s)": [2.49, 3.05], "N6–Al(s)": [1.87], "F12–Al(s)": [1.86]}, "own_bonds_Å": {"C2–N6": 1.46, "N6–C7": 1.45, "Al1–F11": 1.67, "Al1–F12": 1.85}, "bader_charge_e": -1.61, "bader_charges_e": {"Al1": 1.03, "C2": 0.33, "N6": -1.37, "C7": 0.34, "F11": -0.88, "F12": -0.97}, "work_function_eV": {"clean": 4.22, "with_it": 4.52}, "largest_move_of_a_slab_atom_Å": 0.2, "wavenumbers_cm-1": "99i 67 72 81 91 101 147 157 177 218 222 248 253 289 371 436 503 804 922 1031 1067 1105 1129 1203 1379 1381 1403 1410 1431 1448 2788 2841 2842 2897 2922 2932", "structure_Å": "Al1 0.00 0.00 2.21; C2 3.32 1.64 2.89; H3 3.78 0.78 2.38; H4 4.14 2.35 3.15; H5 2.88 1.27 3.83; N6 2.30 2.24 2.04; C7 1.55 3.25 2.78; H8 0.64 3.56 2.21; H9 1.20 2.85 3.74; H10 2.13 4.17 2.98; F11 0.05 -0.06 3.88; F12 -1.23 1.34 1.85; Al(s) -1.37 1.60 0.01; Al(s) 1.07 -0.09 -0.04; Al(s) 2.53 2.36 0.19"}}, "notes": ["No barrier was sought between the gas and its adsorbed state."], "run_times": ["a search for a fragment's poses with the learned potential PET-MAD (96 atoms): 526 s on 16 vCPUs (Intel Xeon).", "a search for a step's saddles with the learned potential PET-MAD (96 atoms): 1,852 s on 16 vCPUs (Intel Xeon).", "rev-vdW-DF2 search for a saddle and its ends in our DFT code, with the learned potential PET-MAD choosing the steps, 2 runs (96 atoms): 754 to 769 s each on 16 vCPUs (Intel Xeon).", "rev-vdW-DF2 relaxation of a slab in our DFT code (84 atoms): 53 s on 16 vCPUs (Intel Xeon).", "rev-vdW-DF2 single point on a slab in our DFT code, with a search for lower electronic states, 3 runs (84 to 96 atoms): 25 to 518 s each on 16 vCPUs (AMD EPYC, Intel Xeon).", "r²SCAN+rVV10 single point on a slab in our DFT code, with a search for lower electronic states, 2 runs (84 to 96 atoms): 128 to 214 s each on 16 vCPUs (AMD EPYC, Intel Xeon).", "optB88-vdW single point on a slab in our DFT code, with a search for lower electronic states, 2 runs (84 to 96 atoms): 37 to 87 s each on 16 vCPUs (AMD EPYC, Intel Xeon).", "RPBE single point on a slab in our DFT code, with a search for lower electronic states, 2 runs (84 to 96 atoms): 37 to 58 s each on 16 vCPUs (AMD EPYC, Intel Xeon).", "searches for saddles and their ends with a learned potential, and not DFT (96 atoms): 24 s on one shared H100.", "rev-vdW-DF2 force constants of an adsorbate by finite differences in our DFT code, 2 runs (96 atoms): 458 to 872 s each on 16 vCPUs (AMD EPYC, Intel Xeon)."]}